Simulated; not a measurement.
{"film": "amorphous In–Sn oxide (In:Sn = 9:1)", "defect": "an oxygen vacancy", "series": "Oxygen vacancies in amorphous In–Sn oxide (In:Sn = 9:1), from site to site", "method": "Plane-wave PAW DFT in our DFT code, at the one k-point (¼, ¼, ¼) and at the film's own fixed lattice. r²SCAN found the structures, with the middle of a smooth cutoff at 330 eV in the searches and then at 540 eV. HSE06, DD-PBE0 and HISS are single points at those structures, at 510 eV. DD-PBE0 has 1/ε∞ = 0.242 of exact exchange, by the film's calculated ε∞, and HISS is a double range-separated hybrid. An even number of electrons was relaxed without spin, and then tested for a lower magnetic state in r²SCAN, but in the hybrids only at saddles with a narrow gap. \"HSE06, relaxed\" is no single point, but has each structure converged again in HSE06. At each charge DFT relaxed starting structures about the site, and for a full shell that stayed there a learned potential proposed more. The lowest form at the site was taken, which needn't be the lowest in the cell. Where hops were searched, it then settled, step by step, into any lower minimum that it reaches with its electrons kept, either over less than 0.2 eV or, if that minimum is no hop away, by a way no higher than its lowest hop. Values are for the settled form unless they say otherwise. A vacancy lies at that O site of the perfect film which is left over when all O are matched to those by the least movement, so it can move while trapped electrons stay on some of the same metals. An ionised one often settles at another site, and its main level then includes that move. Annealing, which wasn't done, would let an ionised one find lower sites and the glass close up further about it, and so raise its levels. Where no other start held two electrons, some moved metals or an O by 1 to 3 Å to make room for them, and how fast such a form arises is unknown. A formation energy has the Fermi level at the conduction edge, counts O from ½O₂ and H from ½H₂ at rest, and has Kumagai and Oba's correction for a charge's images. A level (q/q′) is the Fermi level at which those charges tie. Levels are counted from the same method's conduction edge in the perfect cell, with its atoms at rest, so a negative one is in the gap and a positive one in the band. That edge is at Γ, from a 2×2×2 mesh. Electrons that spread over more than a quarter of the atoms are the band's, and give no value. Atoms' shares and charges, lengths and harmonic wavenumbers are r²SCAN's. A free energy adds the ideal gas and three modes for each atom that comes or goes, and no other change in the film's vibrations or edges. To see whether the glass itself had relaxed, each full shell's form was undone, with any missing O put back in the best of up to 25 holes. A form one hop away wasn't, and may include such a gain. It's the end of one of the lowest few hops, and others may end lower. A metal counts as bonded to O and to H within 2.65 and 2.45 Å for In and 2.6 and 2.35 Å for Sn. A bond to O is broken or made if it passes that by 0.15 Å on both sides. Coordinates are in Å from the O, the vacant site, the H or the middle of two H.", "film's_making": "The film is modelled by 6 cubic and periodic cells of 153 atoms, with no surface and no hydrogen of their own. They're fully oxidised (In at +3, Sn at +4), so no cation dopes them, and they have no carriers. A learned potential cooled each from a melt, at 30 K/ps from 1,900 to 700 K, at no pressure. Its cations began mixed at random, and cells so small can't show whether they would separate. 6 more of this film's cells were dropped for beginning to crystallise. r²SCAN relaxed the cells to zero pressure, though a cube keeps a shear stress, mostly of 1 to 2 GPa, and aged them: it put a vacancy (neutral, and +2) or a proton at each O, or a hydride beside each metal atom, relaxed, undid that and relaxed again, and kept forms that were over 0.04 eV lower with no O–O or metal–metal bond. A wider search can still find lower ones. A sputtered or ALD film isn't made so, and its structure may differ.", "known_errors": "A random sample of defects was repeated, across some tens of amorphous oxides of In or Sn with various other cations. At the same structures, 34 r²SCAN levels differed in VASP by 0.03 eV, and 70 formation energies by 0.05 (root mean squares; 2 and 4% of the gap). From each method's conduction edge, 136 levels lay on average 0.53 eV higher in r²SCAN than in the RPA with G₀W₀'s edge, and 0.38 higher in HSE06 (20 and 14% of G₀W₀'s gap). DD-PBE0's and HISS's differed from the RPA's by 2 and 4% of it (root mean squares), though their gaps are 19 and 23% wider. None of those was a one-electron level, or that of a hydroxyl's own search. The following tests are of the same methods in amorphous In–Ga–Zn oxides, and not in this film. At 34 sites r²SCAN's search was repeated with twice the effort and another seed. Of their 60 forms, 49 kept their energy within 0.05 eV. Seven came out lower, by up to 0.4 eV (about 30% of r²SCAN's gap), and four higher, by up to 0.75. Forms in five compositions were relaxed again in cells eight times as large, in r²SCAN at the lower cutoff and with no new search. Some bare vacancies then gave their electrons to the band, and fell by 0.4 to 1.5 eV (30% of r²SCAN's gap or more), so the small cell can hold forms that a film wouldn't. They were all three neutral ones whose filled level lay within 0.3 eV of the conduction edge, three of 13 from there to 0.7, and seven of nine at +1 within 0.6, but none of 13 deeper forms. With electrons kept at the defect, 39 levels moved by 0.05 eV (root mean square; 4% of that gap), and 81 formation energies by 0.06, but 20 others, in which more than five atoms move over 0.5 Å, by 0.18 (15%). Where the ionised vacancy barely stays at its site, how far it settles depends on the search. ", "lab_check": "Nothing that this method gives for defects in this film has been checked against measurements. Against six measured amorphous oxides with Sn or Mg, HSE06's gaps were on average 31% too narrow, and HISS's and DD-PBE0's 12 and 15% off (root mean squares). What follows is of the same method in oxides of In, Ga and Zn alone. We found no measured thermodynamic level or formation energy of this defect in an amorphous film, so those and their trends with composition are unchecked. In crystalline ZnO, each method makes the vacancy deep, with no stable +1 charge, as is observed. Its filled level's depth there was 32% (1.0 eV) less than its absorption peak's energy in HSE06, which misses our bar of 0.8 eV, and 9 to 11% less in DD-PBE0 and HISS. With no bar set, 53 neutral vacancies' filled levels in amorphous InGaZnO₄ were compared with the mean optical depths of states in two sorts of transistor, which were put down to vacancies only by comparison with DFT. On average HSE06's were 17 and 31% too shallow, DD-PBE0's 36 and 13% too deep, and HISS's within 15%. HSE06's gap of amorphous InGaZnO₄ is 21% under measured ones, and DD-PBE0's and HISS's are 8 to 9% over.", "cell": {"atoms": "In54 Sn6 O93", "side_Å": 12.64, "film's_density_g/cm³": 6.94}, "site": "cell 6, site 117 (In3Sn), an O that was chosen at random, apart from its cell's others", "that_O_in_the_perfect_film": {"its_metals_(and_how_many_O_each_has)": "Sn at 2.09 Å (6 O), In at 2.21 Å (6 O), In at 2.24 Å (6 O), In at 2.37 Å (6 O)", "Bader_charge_e": -1.29, "electron's_potential_energy_over_the_mean_at_O_eV": -0.49}, "cell's_gap_eV": {"r²SCAN": 0.89, "HSE06": 1.84, "DD-PBE0": 2.45, "HISS": 2.77, "HSE06, relaxed": 1.92}, "calculated_static_permittivity_in_the_correction": 17.5, "charges": [{"charge": "+2", "starting_structures": "28, of which 13 went to another place or bonding", "has_settled_at_another_O_site": {"its_metals_(and_how_many_O_each_has)": "In at 2.16 Å (6 O), In at 2.20 Å (6 O), In at 2.23 Å (6 O), In at 2.24 Å (6 O)", "Bader_charge_e": -1.31, "electron's_potential_energy_over_the_mean_at_O_eV": 0.5}, "from_the_chosen_site_Å": 2.83, "film's_change": {"furthest_move": "O by 2.84 Å", "move_over_0.5_Å": "6 O and 4 In", "bonds_broken": "8 In–O", "bonds_made": "4 In–O and 1 Sn–O"}, "atoms_within_3.5_Å_xyz": "O -0.16 -1.30 -1.51; In -0.67 0.75 -1.85; O -1.74 -0.01 1.35; In -1.67 -1.59 -0.11; In -0.13 -0.32 2.49; O 1.81 -0.56 1.68; O -2.57 0.14 -1.13; O -0.27 -2.42 1.45; O 1.32 0.77 -2.40; O 1.87 2.43 0.28; In 3.04 0.64 0.37; O -1.66 2.61 -0.89; O 2.92 -1.20 -0.71; In 1.87 -2.62 0.93; In 1.70 -1.48 -2.51; In -3.02 1.50 0.58", "formation_energy_eV": {"r²SCAN": 1.22, "HSE06": 1.26, "DD-PBE0": 1.81, "HISS": 2.31}, "of_which_the_images'_correction_in_r²SCAN_eV": 0.21, "a_lower_form_one_hop_away": {"hop": "the vacancy moves", "barrier_in_r²SCAN_eV": 0.52, "notes": ["This site's list of hops leaves it out, as its search keeps only one for each place and each highest saddle.", "As an exception, this one was undone too, in r²SCAN at the lower cutoff, which showed a gain of the film's own of 0.13 eV."]}, "formation_energy_at_the_chosen_site,_before_it_settles_eV": {"r²SCAN": 3.28, "HSE06": 3.29, "DD-PBE0": 3.85, "HISS": 4.38}}, {"charge": "+1", "starting_structures": "3, of which 1 gave electrons to the conduction band", "trapped_electrons": {"of_the_highest_filled_level": "Sn with 4 O has 30% (and gains 0.60 e)"}, "film's_change": {"furthest_move": "O by 0.90 Å", "move_over_0.5_Å": "2 O, 1 Sn and 1 In", "bonds_broken": "2 In–O and 1 Sn–O", "bonds_made": "2 In–O"}, "trapped_electrons'_Kohn–Sham_level_eV": {"r²SCAN": -0.73, "HSE06": -1.3, "DD-PBE0": -1.9, "HISS": -1.98, "HSE06, relaxed": -1.28}, "formation_energy_eV": {"r²SCAN": 3.59, "HSE06": 3.6, "DD-PBE0": 3.88, "HISS": 4.38, "HSE06, relaxed": 3.61}, "of_which_the_images'_correction_in_r²SCAN_eV": 0.11}, {"charge": "0", "starting_structures": "35, of which 3 gave electrons to the conduction band and 2 trapped their charge elsewhere in the film", "trapped_electrons": {"of_the_highest_filled_level": "Sn with 3 O has 27% (and gains 1.03 e)"}, "has_settled_at_another_O_site": {"its_metals_(and_how_many_O_each_has)": "Sn at 2.02 Å (6 O), In at 2.15 Å (6 O), In at 2.19 Å (6 O), In at 2.30 Å (5 O)", "Bader_charge_e": -1.28, "electron's_potential_energy_over_the_mean_at_O_eV": -0.54}, "from_the_chosen_site_Å": 2.75, "film's_change": {"furthest_move": "O by 2.40 Å", "move_over_0.5_Å": "4 O", "bonds_broken": "4 In–O and 2 Sn–O", "bonds_made": "6 In–O"}, "trapped_electrons'_Kohn–Sham_level_eV": {"r²SCAN": -0.54, "HSE06": -1.08, "DD-PBE0": -1.68, "HISS": -1.65, "HSE06, relaxed": -1.13}, "formation_energy_eV": {"r²SCAN": 2.95, "HSE06": 2.73, "DD-PBE0": 2.73, "HISS": 3.18, "HSE06, relaxed": 2.72}, "a_lower_form_one_hop_away": {"hop": "the vacancy moves", "barrier_in_r²SCAN_eV": 1.35}, "formation_energy_at_the_chosen_site,_before_it_settles_eV": {"r²SCAN": 3.31, "HSE06": 3.14, "DD-PBE0": 3.13, "HISS": 3.58, "HSE06, relaxed": 3.13}}], "level_(+2/0)_from_the_conduction_edge_eV": {"r²SCAN": 0.87, "HSE06": 0.74, "DD-PBE0": 0.46, "HISS": 0.44}, "that_level_with_the_lower_forms_one_hop_away_eV": {"HSE06": 0.82, "DD-PBE0": 0.55, "HISS": 0.37, "HSE06, relaxed": 0.78}, "stable_charge_at_the_conduction_edge,_before_any_hop": {"r²SCAN": "+2", "HSE06": "+2", "DD-PBE0": "+2", "HISS": "+2"}, "those_methods_agree_on_it": true, "levels_with_every_charge_at_the_chosen_site_eV": {"(+2/0)": {"r²SCAN": 0.01, "HSE06": -0.08, "DD-PBE0": -0.36, "HISS": -0.4}, "(+2/+1)": {"r²SCAN": 0.31, "HSE06": 0.3, "DD-PBE0": 0.02, "HISS": 0.01}, "(+1/0)": {"r²SCAN": -0.28, "HSE06": -0.46, "DD-PBE0": -0.74, "HISS": -0.8, "HSE06, relaxed": -0.49}}, "correlation_energy_U_there,_the_second_electron's_level_less_the_first's_eV": {"r²SCAN": -0.59, "HSE06": -0.76, "DD-PBE0": -0.77, "HISS": -0.81}, "notes": ["At charge +2, relaxing in HSE06 led to another structure, with a move of 0.6 Å, so that has no value.", "At charge +2, the film doesn't go back once the defect is undone, but in r²SCAN stays 0.41 eV over where it began.", "At charge 0, a start whose charge was trapped further off, and so doesn't count as this defect's, lay 0.5 eV lower in the search."], "note_on_the_runs": "A run of rough relaxations has up to four, with the time of all and the steps of the longest.", "run_times": ["rough r²SCAN relaxations of a search, in our DFT code, 38 runs (152 to 153 atoms): 67 to 2,211 s each on 4 vCPUs (AMD EPYC, Intel Xeon).", "relaxations with a learned potential, and not DFT, 2 runs (152 atoms): 8 s each on one shared H100.", "r²SCAN relaxation and single point, in our DFT code, 8 runs (152 to 153 atoms): 139 to 568 s each on 8 vCPUs (AMD EPYC, Intel Xeon).", "single points in HSE06, DD-PBE0, HISS, with the search for lower states, in our DFT code, 7 runs (152 to 153 atoms): 40 to 120 s each on one H100.", "HSE06 relaxation and single point, in our DFT code, 7 runs (152 to 153 atoms): 20 to 62 s each on one H100.", "the molecule O₂ in each method, in our DFT code (2 atoms): 290 s on 8 vCPUs (AMD EPYC).", "r²SCAN force constants by finite differences, in our DFT code (153 atoms): 243 s on 8 vCPUs (AMD EPYC).", "r²SCAN saddle search and single point, in our DFT code (152 atoms): 182 s on 8 vCPUs (AMD EPYC).", "single points in r²SCAN, HSE06, DD-PBE0, HISS, with the search for lower states, in our DFT code (153 atoms): 100 s on one H100.", "single points in HSE06, with the search for lower states, in our DFT code (153 atoms): 40 s on one H100."]}